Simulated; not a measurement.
{"formula": "BaPt5", "space_group": "P6/mmm", "property": "barrier to an atom's migration", "of": {"atom": "Pt", "mechanism": "vacancy", "path": "the easiest"}, "method": {"name": "r²SCAN in a supercell, on paths from nudged elastic bands in the learned potential PET-MAD", "program": "The DFT code, with UPET 0.3.1 and ASE 3.30 for the paths", "known_error": ""}, "notes": ["The barrier is the least energy, above the lowest form of one isolated vacancy, at which the hops that were found join into an endless path. The energy to make the vacancy, its binding to other defects, and zero-point motion are left out.", "The supercell has 54 atoms and repeats every 9.7 Å, with the crystal's lattice held. The vacancy is neutral, since the crystal is a metal.", "The potential's own figures and the size corrections come from structures that the learned potential PET-MAD relaxed and DFT didn't. The potential was trained on r²SCAN.", "Each energy has its own size correction, for the strain between the defect and its periodic copies, which the potential finds in a cell of 324 atoms.", "An element's sites are numbered in the order in which the structure lists them.", "The search follows a limited number of forms and hops, and can miss a lower path.", "Fixed settings of the search for hops, unless a run says otherwise: BFGS relaxes the defect's forms to 0.015 eV/Å or for 150 steps, whichever comes first. Each hop is first relaxed halfway along, in up to 5 of the roomiest ways past the atoms in between. Only hops that may bear on a barrier, and a few more, get a band, by one of those ways. Another way gets one only if its middle lies below that band's top, so a lower way can be missed. A band starts with 5 to 9 images between its ends, and has springs of 1 eV/Å² and the improved tangent. FIRE moves it to 0.3 eV/Å or for 25 steps, and then, with its top image climbing and looser limits for the others, to 0.04 eV/Å or for 80 steps. A band that passes a resting place is split there. A top image that hasn't settled is then moved on its own, by BFGS. A hop is given up if its ends relax to other places, if over 0.12 eV/Å is left on its top image, or if an atom jumps over 2.2 Å between images. In a larger cell BFGS relaxes each form and saddle to 0.01 eV/Å or for 110 steps, with a saddle kept from moving along its unstable mode, or along its band if none is found. It counts as lost there if its fastest atom's distance to one of its 4 nearest neighbours changes by over 0.3 Å. Any band still running 120 minutes into the search is stopped, and so is any relaxation at 180 minutes.", "Fixed settings of the denser bands in PET-MAD: up to 12 hops that still have no saddle, and may decide the easiest path or the barrier that was asked for, get such bands from two starts, and keep the lower. Those have 7 to 35 images between their ends, whatever number the run has set, and springs of 5 eV/Å². FIRE moves them whole for up to 250 steps, and only then do their top images climb, by BFGS. They are given up 220 minutes into the search, and in this potential the search's other two limits on time are 180 minutes longer than usual.", "Fixed settings of DFT's correction of a hop: it takes up to 10 quasi-Newton steps, which start from the potential's force constants and move no atom over 0.2 Å. They end once the next is predicted to change the energy by under 0.02 eV, or 0.06 after the last that is allowed, and that change is added. A saddle whose first forces reach 0.15 eV/Å (rms) is also tested by a step off it, if any step is left.", "The values leave out spin–orbit coupling."], "caution": "Some of these results are doubtful; see the notes after them.", "structure": {"cell": {"a": 5.572, "c": 4.323}, "sites": [["Ba", "1a", 0, 0, 0], ["Pt", "2c", "1/3", "2/3", 0], ["Pt", "3g", 0.5, 0, 0.5]], "relaxed_in": "r²SCAN", "starting_structure": "a calculated one from the Materials Project"}, "values": {"barrier_eV": 1.79, "path_crosses_the_crystal": "in all three directions", "hops_calculated_in_DFT": [{"between": "Pt1 and Pt2", "length_Å": 2.69, "saddle_above_the_lowest_form_eV": 1.79}], "neighbours_of_the_moving_atom": {"at_the_limiting_saddle": "3 Pt at 2.60 Å, 1 more Pt at 3.04 Å and 2 Ba at 3.07 Å", "nearest_other_atom_there": "Pt at 3.41 Å", "nearest_Pt_there_had_they_not_moved": "2.51 Å", "nearest_Pt_when_it_is_on_its_lattice_site": "8 at 2.69 to 2.79 Å"}, "size_correction_in_the_barrier_eV": 0.06, "by_the_learned_potential_alone": {"barrier_eV": 1.59, "energies_along_the_limiting_hop_without_size_correction_eV": [0.0, 0.44, 1.21, 1.53, 1.35, 1.04, 0.89], "limiting_hop_bows_by_Å": 0.2}}, "ground_state": {"method": "r²SCAN", "program": "dft", "energy_above_hull_meV_per_atom": 0, "magnetic_order": "none"}, "notes_on_the_results": {"notes": ["As the potential relaxes it, without DFT, the vacancy is lowest at Pt1. It is 0.93 eV higher at Pt2.", "For the vacancy, DFT's energy is that of a structure which the potential relaxed and DFT didn't, since DFT's forces on it were already small. Only hops between Pt's own sites were tried, though in an alloy a path through another element's may be lower.", "On the potential's vacancy and saddle, r²SCAN found forces of 0.06 eV/Å (rms). Relaxing the saddle in r²SCAN moved atoms by up to 0.07 Å. That took 1 step for the saddle.", "Of 3 candidate hops, the potential has a finished band for 1. Those with no finished band include one from Pt1 to Pt1, of 3.22 Å along ⟨1 −1 0⟩, whose roughly relaxed middle lies at 2.85 eV.", "In the supercell the potential has 1.53 eV for the saddle that limits its own easiest path, and on the same structures, with no atom moved, a second potential, PET-OMat, has 1.76 eV."]}, "run_times": {"this_property": ["The learned potential PET-MAD, relaxations and nudged elastic bands for a vacancy's hops, then single points of the smaller cell in PET-OMat (53 atoms, at least 1 path, minima and saddles relaxed again with 323 atoms): 91 s on 16 vCPUs (AMD EPYC).", "The learned potential PET-MAD, finite-difference Hessian to precondition DFT's steps, 2 runs (53 atoms): 38 to 40 s each on 4 vCPUs (AMD EPYC).", "r²SCAN single point, 3 runs (53 atoms, 100 k-points): 57 s to 2.6 min each on 16 vCPUs (AMD EPYC), summing to 6.0 min.", "Together these used 2.1 vCPU-hours."]}}